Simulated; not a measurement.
{"formula": "Y2Ir4Ga3Sn", "space_group": "P-4m2", "property": "relaxed structure and formation energy", "method": {"name": "r²SCAN", "program": "our DFT code", "known_error": "On alloys and other crystals with few anions or none in our tests, it missed measured formation enthalpies by 0.05 eV per atom and volumes by 1.5% on average. Its competing phases and elements may have used any of our builds. Put on one zero, their energies agreed within 0.13 meV per atom in nine of ten, but about one magnetic run in fifty ended in another state."}, "notes": ["A learned potential took the relaxation's first steps, and DFT finished it. No distortion of lower symmetry was looked for, except any that an order of spins or orbitals brings, so the crystal may be unstable against one.", "The values with spin–orbit coupling rest on a further run, with no atom moved. All the others leave it out. In our tests on six compounds, our DFT code and VASP differed by 0.01 eV per atom on average in the coupling's effect on the formation energy.", "The hull is built from a list of measured and predicted phases of these elements, in the same method. Most of those were relaxed by a learned potential and then loosely by DFT, which in a few left the potential's cell as it was.", "In our tests the cohesive energies of 22 transition metals missed by 0.4 eV per atom on average, and a compound carries its elements' errors in proportion.", "The states at the Fermi level are averaged over about 0.1 eV.", "A label such as Ir1 counts that element's sites, in the structure's order.", "Our list of phases has no other structure of this formula, so none was compared.", "r²SCAN puts grey tin, the reference for Sn, about 0.1 eV per atom too far below white tin, the metal (against the real difference in Mehl et al., arXiv:2010.07168). So a metal's formation energy can be about 0.1 eV too high for each Sn atom, as our fit to measured intermetallics also finds, with a wide scatter. That changes its energy above the hull only where elemental Sn is a competing phase."], "values": {"formation_energy_eV_per_atom": -0.744, "energy_above_hull_meV_per_atom": 36, "cohesive_energy_eV_per_atom": 5.6, "band_gap_eV": 0.0, "states_at_fermi_level_per_eV_per_atom": 0.42, "unenhanced_sommerfeld_coefficient_mJ_per_K2_per_mol_of_atoms": 1.0, "density_g_per_cm3": 11.31, "volume_Å3_per_atom": 18.72, "magnetic_order": "none", "formation_energy_with_spin_orbit_eV_per_atom": -0.726, "band_gap_with_spin_orbit_eV": 0.0, "states_at_fermi_level_with_spin_orbit_per_eV_per_atom": 0.43, "dimensions_of_bonding": 3, "is_polar": false, "nearest_neighbours_Å": {"Ir–Ga": 2.43, "Ir–Sn": 2.59, "Y–Ir": 3.15}, "neighbours": {"Y": "8 Ir (4 at 3.15 and 4 at 3.31 Å), 7 Ga (4 at 3.18, 2 at 3.56 and 1 at 3.61 Å) and 2 Sn at 3.56 Å", "Ir1 and Ir2": "4 Ga at 2.48 Å, 4 Ir at 3.00 Å and 4 Y at 3.15 Å [distorted cuboctahedron]", "Ir3": "3 Ga (1 at 2.43 and 2 at 2.59 Å), 2 Sn at 2.59 Å and 4 Y at 3.31 Å", "Ga1": "4 Ir at 2.59 Å, 4 Sn at 3.00 Å and 4 Y at 3.56 Å [distorted cuboctahedron]", "Ga2": "5 Ir (1 at 2.43 and 4 at 2.48 Å) and 4 Y at 3.18 Å", "Sn": "4 Ir at 2.59 Å, 4 Ga at 3.00 Å and 4 Y at 3.56 Å [distorted cuboctahedron]"}, "shortest_distances_of_other_pairs_Å": {"Ga–Ga": 3.95}, "lowest_mixture_of_other_formulas": [{"formula": "Y4Ir9Ga5", "space_group": "R-3m", "share_of_atoms": 0.48, "formation_energy_eV_per_atom": -0.817, "structure_is_from": "our own calculations"}, {"formula": "Y2Ir3Ga5", "space_group": "Ibam", "share_of_atoms": 0.267, "formation_energy_eV_per_atom": -0.843, "structure_is_from": "Alexandria"}, {"formula": "Y2Ir3Sn5", "space_group": "Cmc2_1", "share_of_atoms": 0.2, "formation_energy_eV_per_atom": -0.681, "structure_is_by_analogy": true}, {"formula": "Ir3Ga5", "space_group": "P-4n2", "share_of_atoms": 0.053, "formation_energy_eV_per_atom": -0.517, "structure_is_from": "the Materials Project"}], "energy_above_that_mixture_meV_per_atom": 36}, "structure": {"cell": {"a": 4.248, "c": 10.373}, "sites": [["Y", "2g", 0, 0.5, 0.2246], ["Ir", "1a", 0, 0, 0], ["Ir", "1b", 0.5, 0.5, 0], ["Ir", "2g", 0, 0.5, 0.6423], ["Ga", "1c", 0.5, 0.5, 0.5], ["Ga", "2g", 0, 0.5, 0.8765], ["Sn", "1d", 0, 0, 0.5]], "relaxed_in": "r²SCAN", "before_relaxation": {"source": "a calculated one from the Alexandria database", "space_group": "P-4m2", "cell": {"a": 4.284, "c": 10.451}, "sites": [["Y", "2g", 0, 0.5, 0.2248], ["Ir", "1a", 0, 0, 0], ["Ir", "1b", 0.5, 0.5, 0], ["Ir", "2g", 0, 0.5, 0.6427], ["Ga", "1c", 0.5, 0.5, 0.5], ["Ga", "2g", 0, 0.5, 0.8765], ["Sn", "1d", 0, 0, 0.5]]}}, "notes_on_the_results": {"notes": ["The formation energy is relative to hcp Y (ferromagnetic in r²SCAN, unlike the real metal; the moments lower that metal by about 40 meV per Y atom), fcc Ir, α-Ga and grey Sn.", "No lower state came from starting with parallel or opposed spins."]}, "run_times": {"relaxation_and_ground_state": ["The learned potential PET-MAD, first guess at the structure, which DFT may not use (10 atoms): 13 s on 4 vCPUs (Intel Xeon).", "Our DFT code, r²SCAN single point, 8 runs (10 atoms): from 14 s (196 k-points, light settings) to 30 s (486 k-points) on 4 vCPUs (AMD EPYC), summing to 3.0 min.", "Our DFT code, r²SCAN single point, 4 runs (20 atoms, spin-polarised, light settings): from 19 s to 34 s (both of those: 108 k-points) on 16 vCPUs (AMD EPYC), summing to 93 s.", "Our DFT code, r²SCAN relaxation (10 atoms, 196 k-points, 5 steps): 27 s on 4 vCPUs (AMD EPYC).", "Our DFT code, r²SCAN single point with band energies (10 atoms, 256 k-points, bands at 126 k-points): 17 s on 16 vCPUs (AMD EPYC).", "Our DFT code, r²SCAN single point with density of states (10 atoms, 147 k-points, 1,176-point k-mesh for the density of states): 34 s on 4 vCPUs (AMD EPYC).", "Our DFT code, r²SCAN+SOC single point with density of states (10 atoms, 147 k-points, 1,176-point k-mesh for the density of states): 41 s on 16 vCPUs (AMD EPYC).", "Together these used 57 vCPU-minutes."]}}